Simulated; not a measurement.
{"formula": "ZnSe", "space_group": "P6_3mc", "property": "band gap under pressure", "method": {"name": "r²SCAN, from cells of slightly less and more volume with the shape and atoms relaxed, at 0 K", "program": "dft", "known_error": "In our tests of r²SCAN on nine mostly stiff crystals without moments, the gap's dE/d ln V was on average 1.0 eV from the measured one and its dE/dP 7 meV per GPa, though a soft crystal's error per GPa can be many times that."}, "notes": ["The remaining notes are on the crystal's structure and ground state.", "A crystal with this formula and space group has been made, but this one began from another, predicted structure, and needn't have the same arrangement of atoms.", "The gap in r²SCAN is typically 20 to 30% too narrow, by our tests."], "values": {"gap_slope_with_pressure_meV_per_GPa": 65.8, "gap_slope_with_log_volume_eV": -4.29, "least_direct_gap_slope_with_log_volume_eV": -4.29, "hydrostatic_bulk_modulus_GPa": 65.2}, "measured": ["Measured on ZnSe (cubic, F-43m): bulk modulus 59.5 GPa (single crystal, 298 K, from single-crystal elastic constants at constant E).", "Measured on ZnSe (zincblende, F-43m): bulk modulus 62 GPa (ultrasonic).", "Measured on ZnSe (zincblende, F-43m): bulk modulus 62.4 GPa.", "Measured on ZnSe (F-43m): pressure slope of the gap 67 meV/GPa (direct gap, linear coefficient of quadratic fit).", "Measured on ZnSe (F-43m): pressure slope of the gap 70 meV/GPa (direct gap E0).", "Measured on ZnSe (zincblende, F-43m): pressure slope of the gap 70 meV/GPa."], "structure": {"cell": {"a": 4.005, "c": 26.191}, "sites": [["Zn", "2a", 0, 0, 0], ["Zn", "2b", "1/3", "2/3", 0.1249], ["Zn", "2b", "1/3", "2/3", 0.3752], ["Zn", "2b", "1/3", "2/3", 0.75], ["Se", "2a", 0, 0, 0.0937], ["Se", "2b", "1/3", "2/3", 0.2185], ["Se", "2b", "1/3", "2/3", 0.4688], ["Se", "2b", "1/3", "2/3", 0.8439]], "relaxed_in": "r²SCAN", "starting_structure": "a guess, made by putting other elements into another crystal's structure, and relaxing or resizing it with learned potentials"}, "ground_state": {"method": "r²SCAN", "program": "dft", "energy_above_hull_meV_per_atom": 0, "band_gap_eV": 1.88, "magnetic_order": "none"}, "notes_on_the_results": {"notes": ["With 2% less and more volume (steps of 0.02 in ln V), and the shape and atoms relaxed, the pressure changes by +1.36 and −1.25 GPa, which is a bulk modulus of 65.2 GPa. Each 1% of volume changes a by 0.34% and c by 0.32%.", "The r²SCAN gap changes by +86 meV when squeezed and by −85 meV when stretched, so dE/d ln V is −4.29 eV and dE/dP is 65.8 meV per GPa.", "The gap stays direct, so the least direct gap has nearly the same slope."]}, "run_times": {"this_property": ["r²SCAN relaxation in a fixed cell, 5 runs (16 atoms, 162 k-points): from 12 s (1 step) to 23 s (4 steps) on 16 vCPUs (AMD EPYC), summing to 83 s.", "r²SCAN single point with band energies, 3 runs (16 atoms, 36 k-points): from 28 s (bands at 24 k-points) to 31 s (bands at 26 k-points) on 4 vCPUs (AMD EPYC), summing to 89 s.", "Together these used 28 vCPU-minutes."]}}